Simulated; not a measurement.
{"formula": "CaGa2O4", "space_group": "Pna2_1", "property": "point defect", "of": {"defect": "O vacancy", "site": ["O", "4a", 0.0921, 0.1338, 0.5157]}, "method": {"name": "r²SCAN supercell at one k-point, searched from several starting structures in PBEsol, corrected for its size, and set against HSE06's band edges", "program": "VASP 6.6.1, with our DFT code for the band edges and the permittivity, and pydefect 0.10.1 for the correction", "known_error": "Seven anion vacancies' levels were 0.6 eV from measured ones on average; formation energies were 0.5 eV off for Schottky and Frenkel pairs, nearly all in halides, and a like calculation of neutral oxygen vacancies was 0.8 eV off."}, "notes": ["The remaining notes are on the crystal's structure and ground state.", "The gap in r²SCAN is typically 20 to 30% too narrow, by our tests."], "caution": "Some of these results are doubtful; see the notes after them.", "structure": {"cell": {"a": 10.329, "b": 7.727, "c": 9.133}, "sites": [["Ca", "4a", 0.1144, 0.0027, 0], ["Ca", "4a", 0.1796, 0.4933, 0.0482], ["Ga", "4a", 0.094, 0.6853, 0.6717], ["Ga", "4a", 0.1166, 0.2838, 0.6729], ["Ga", "4a", 0.129, 0.6917, 0.3448], ["Ga", "4a", 0.1517, 0.2399, 0.3458], ["O", "4a", 0.0314, 0.4764, 0.6081], ["O", "4a", 0.0423, 0.2404, 0.8529], ["O", "4a", 0.047, 0.1729, 0.1944], ["O", "4a", 0.0921, 0.1338, 0.5157], ["O", "4a", 0.1798, 0.6578, 0.8443], ["O", "4a", 0.1974, 0.4706, 0.3193], ["O", "4a", 0.2058, 0.7455, 0.5223], ["O", "4a", 0.2037, 0.7946, 0.1789]], "relaxed_in": "r²SCAN", "starting_structure": "a measured one from the Crystallography Open Database"}, "values": {"host_band_gap_eV": 4.87, "stable_charges": [2, 0], "further_charges_may_be_stable": true, "transition_levels": [{"charges": "+2/0", "above_valence_band_eV": 2.95, "below_conduction_band_eV": 1.92}], "formation_energy_with_fermi_level_at_valence_band_top_eV": {"+2": -4.91, "+1": -1.49, "0": 0.99}, "formation_energy_with_fermi_level_in_mid_gap_eV": -0.04, "growth_for_these_energies": {"favours_the_defect": "most", "chemical_potentials_from_elements_at_0_K_eV": {"O": -3.44}, "in_equilibrium_with": ["solid Ca₃Ga₄O₉ from the Materials Project", "solid GaO from our own calculations"]}, "opposite_growth": {"chemical_potentials_from_elements_at_0_K_eV": {"O": -1.1}, "in_equilibrium_with": ["O₂ gas at 1000 K and 1 bar"], "adds_to_formation_energy_eV": 2.34}, "capture_of_a_carrier": {"charge_before": 0, "captures": "hole", "zero_phonon_line_eV": 2.48, "relaxation_energy_eV": 1.36, "mean_phonon_energy_meV": 43, "huang_rhys_factor": null, "classical_barrier_to_nonradiative_capture_eV": 0.23, "emission_peak_if_radiative_eV": 1.12, "emission_width_at_300_K_eV": 0.69}}, "ground_state": {"method": "r²SCAN", "program": "our DFT code", "energy_above_hull_meV_per_atom": 0, "magnetic_order": "none"}, "notes_on_the_results": {"notes": ["Charges from +2 to 0 were calculated, in a supercell of 112 atoms whose images lie 12.0 Å apart. There, at one mean-value k-point, away from Γ, VASP relaxed nine defect structures with PBEsol, and then, with r²SCAN, the best at each charge that the defect held. A relaxation stops, often at its first step in the second functional, once it is predicted to gain under 4 meV more in the first or 8 meV in the second, and that gain is counted. One that runs out of steps may have up to 50 meV left. The size correction (after Kumagai and Oba) uses a static permittivity of 10.7 to 12.6 by axis. Of three sites it is on the one that is lowest at a charge of +2, by 0.28 and 0.39 eV in PBEsol. Its other charges were started only there, and on another site its levels may differ. Of the eight sites that O has, only three were calculated.", "Aligned by the mean electrostatic potential, HSE06's valence-band top lies 0.78 eV below r²SCAN's, and its conduction-band bottom 0.34 eV above r²SCAN's, whose gap is 3.75 eV with the supercell's settings. Unless it is said below, a deep level stays put while those edges move, so its depth changes by that edge's shift.", "The level (+2/0) takes more than one electron at once (negative U), and there the charge +1 lies 0.47 eV higher.", "At a charge of +2, its 2 nearest Ga (at first 1.86 Å away) move by 0.2 to 0.8 Å outwards. At a charge of 0, its 2 nearest Ga (at first 1.86 Å away) move about 0.25 Å inwards.", "At a charge of 0 the defect can capture a hole from the valence-band top, which frees 2.48 eV. The atoms then move, by 10.7 amu^½ Å in mass-weighted distance, and give 1.36 eV to phonons, so the emission peaks at 1.12 eV. Of that relaxation, 0.35 eV is the correction for the cell's size, mostly for the ions' polarisation beyond it. The motion and its forces are only those within the cell. By the forces that set off that motion, the phonons' mean energy is 43 meV, and so the Huang–Rhys factor is 32. That makes the band 0.57 eV wide at half its height in the cold, and 0.69 eV at 300 K. The two states' parabolas cross 0.23 eV up, which is the classical barrier to capture without light. Any error in HSE06's gap passes into these energies. This capture is at the level (+1/0), 2.48 eV above the valence-band top and 2.39 eV below the conduction-band bottom. That isn't among the levels above, since the state at a charge of +1 misses being stable by 0.47 eV where it comes nearest. In that state, with one unpaired electron and 46% of the atoms' spin on one Ga, its 2 nearest Ga (at first 1.86 Å away) move by up to 0.8 Å outwards. Stiff modes rule the phonons' mean energy, and far softer ones the atoms' motion, so that Huang–Rhys factor can't be trusted. The hole is taken from its band's edge, though by this method it first traps itself in this crystal, by 1.08 eV, which would lower the zero-phonon line by as much. In our tests in GaN, this method's emission peaks were 0.15 to 0.9 eV too low.", "No run was made at a negative charge, since the search stops where PBEsol shows no level of the defect's own for more electrons, so such a state isn't ruled out.", "O₂ is taken as no richer than at 1000 K and 1 bar, and all else is at 0 K. With the Fermi level less than 2.46 eV above the valence-band top its energy is below zero, so it would form until it had pushed the Fermi level back.", "HSE06 often makes so wide a gap too narrow, by a few tenths of an eV or, in the widest, by over 2 eV, so levels may lie further from one edge or both than is given, and one just inside the true gap may be missed. The edges' error also passes into the formation energies of charged states, and of those with a shallow or localised carrier."]}, "run_times": {"this_property": ["Our DFT code, r²SCAN single point (56 atoms, 3×3×3 k-mesh): 32 s on 4 vCPUs (AMD EPYC 9R05).", "Our DFT code, HSE06 single point (56 atoms, 8 k-points): 94 s on 32 vCPUs (AMD EPYC).", "Our DFT code, r²SCAN single point with band energies (56 atoms, 36 k-points, bands at 4 k-points): 30 s on 16 vCPUs (Intel Xeon).", "Our DFT code, r²SCAN DFPT Γ-point phonons, permittivity and Born charges with their ground state (56 atoms, 3×3×3 k-mesh, further k-points of its own for the field's response): 15 min on 16 vCPUs (Intel Xeon).", "pydefect, finite-size charge corrections, 10 runs: 2 to 3 s each on 4 vCPUs, summing to 25 s.", "Its runs, timed or not, include those on the perfect crystal, and any on an element, but not those behind its hull of competing phases."]}}